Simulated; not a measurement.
{"formula": "K6Cl5F", "space_group": "C2/m", "property": "effective masses", "method": {"name": "r²SCAN+rVV10 without spin–orbit coupling or phonons, as the bare bands' conductivity masses, averaged over each edge's carriers at 300 K", "program": "The DFT code and BoltzTraP2 26.3.1", "known_error": "We have no test on bands as narrow as its holes', whose masses depend strongly on the functional, and whose real carriers often hop as small polarons, while in our tests the electrons' masses of 12 semiconductors were 8% off HSE06's."}, "notes": ["A carrier's mass is the harmonic mean over directions.", "The distance to the next band is the least at one k-point, among the states within 0.1 eV of the edge.", "The remaining notes are on the crystal's structure and ground state.", "The gap of a halide in r²SCAN+rVV10 is typically 25 to 35% too narrow, by our tests."], "values": {"electron_mass_mₑ": 0.47, "electron_density_of_states_mass_mₑ": 0.47, "effective_density_of_conduction_states_at_300_K_per_cm3": 8e+18, "conduction_bottom_at": "Γ", "distance_to_the_next_conduction_band_eV": 1.93, "hole_mass_mₑ": 4.9, "hole_masses_by_direction_mₑ": {"along a": 4.2, "along b": 4.4, "normal to the ab plane": 6.6}, "hole_density_of_states_mass_mₑ": 6.7, "effective_density_of_valence_states_at_300_K_per_cm3": 4.4e+20, "valence_top_at": "Γ", "distance_to_the_next_valence_band_eV": 0.0}, "structure": {"cell": {"a": 7.468, "b": 12.922, "c": 7.446, "beta": 109.62}, "sites": [["K", "4i", 0.2722, 0, 0.7347], ["K", "8j", 0.2332, 0.3453, 0.736], ["Cl", "2a", 0, 0, 0], ["Cl", "4g", 0, 0.3279, 0], ["Cl", "4h", 0, 0.166, 0.5], ["F", "2d", 0, 0.5, 0.5]], "relaxed_in": "r²SCAN+rVV10", "starting_structure": "a calculated one from the Alexandria database"}, "ground_state": {"method": "r²SCAN+rVV10", "program": "dft", "energy_above_hull_meV_per_atom": 30, "magnetic_order": "none"}, "notes_on_the_results": {"notes": ["Two bands meet at the valence top, to within 5 meV."]}, "run_times": {"this_property": ["r²SCAN+rVV10 single point with band energies, 5 runs (12 atoms, 3×3×3 k-mesh): from 8 s (bands at 124 k-points) to 21 s (bands at 320 k-points) on 16 vCPUs, summing to 76 s.", "BoltzTraP2, band interpolation and Boltzmann transport (12 atoms, 10 bands, 435 irreducible k-points): 9 s on 4 vCPUs (AMD EPYC).", "Together these used 21 vCPU-minutes."]}}